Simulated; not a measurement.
{"formula": "K3Na2NpO6", "space_group": "C2/m", "property": "electric field gradients and quadrupole couplings", "method": {"name": "r²SCAN", "program": "dft", "known_error": "In our tests on 74 crystals, 83 quadrupole couplings of various elements lay typically 10% from the measured ones, and within 25% four times in five, though small ones can be far off."}, "notes": ["The gradients are for atoms at rest. Vzz is the tensor's principal value of largest size. A coupling is the size of eQVzz/h, for the isotope's tabulated quadrupole moment Q (Stone, IAEA, INDC(NDS)-0833, 2021). A site's number counts its element's sites in the structure's order. The gradients are calculated with harder PAW data than usual, which can change the gradients at elements other than Np by about a tenth.", "Spin–orbit coupling is left out, which can move the gradients at and beside Np. In our tests it moved some heavy elements' by next to nothing, and Bi's in Bi₂Se₃ by over half.", "The remaining notes are on the crystal's structure and ground state.", "Where empty 5f levels set the gap, that in r²SCAN can be far narrower than a hybrid functional's, and we haven't tested it against measurement.", "With spin–orbit coupling a gap in r²SCAN is usually too narrow, so it needn't be nearer the real one than the gap without."], "values": {"sites": {"K1": {"Vzz_1e21_V_per_m2": -5.87, "asymmetry": 0.14, "isotope": "39K", "quadrupole_coupling_size_MHz": 8.56, "highest_NQR_line_MHz": 4.29}, "K2": {"Vzz_1e21_V_per_m2": -4.25, "asymmetry": 0.19, "isotope": "39K", "quadrupole_coupling_size_MHz": 6.19, "highest_NQR_line_MHz": 3.11}, "Na": {"Vzz_1e21_V_per_m2": 0.97, "asymmetry": 0.23, "isotope": "23Na", "quadrupole_coupling_size_MHz": 2.44, "highest_NQR_line_MHz": 1.23}, "Np": {"Vzz_1e21_V_per_m2": 3.1, "asymmetry": 0.25, "Vzz_axis": "towards a neighbouring O"}, "O1": {"Vzz_1e21_V_per_m2": 3.34, "asymmetry": 0.01, "isotope": "17O", "quadrupole_coupling_size_MHz": 2.07, "highest_NQR_line_MHz": 0.62}, "O2": {"Vzz_1e21_V_per_m2": 3.34, "asymmetry": 0.04, "isotope": "17O", "quadrupole_coupling_size_MHz": 2.07, "highest_NQR_line_MHz": 0.621}}}, "structure": {"cell": {"a": 5.976, "b": 10.301, "c": 6.331, "beta": 107.89}, "sites": [["K", "2a", 0, 0, 0], ["K", "4g", 0, 0.3199, 0], ["Na", "4h", 0, 0.166, 0.5], ["Np", "2d", 0, 0.5, 0.5], ["O", "4i", 0.2892, 0, 0.697], ["O", "8j", 0.2045, 0.3599, 0.6921]], "relaxed_in": "r²SCAN", "starting_structure": "a calculated one from the Alexandria database"}, "ground_state": {"method": "r²SCAN", "program": "dft", "energy_above_hull_meV_per_atom": 8, "magnetic_order": "none"}, "run_times": {"this_property": ["r²SCAN single point with electric field gradients (12 atoms, 192 k-points, 800 eV cutoff): 68 s on 4 vCPUs (Intel Xeon)."]}}